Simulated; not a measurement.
{"series": "Selective deposition: each precursor, with no inhibitor, on two surfaces. The first is W(110), with half a layer of O in threefold hollows (2×1), and the second is amorphous SiO₂ with 4.1 OH per nm²", "what_changes": "the precursor", "about": "These values are gathered from the members' own records, and the series may have further members that aren't given here. A pair of members is compared in the methods that have both. The methods disagree on it if two put it in opposite orders, each by more than any stated margin, and it's otherwise too close to tell if one is within that margin. Signs are counted likewise. A percentage is null where the mean size is within the margin. Agreement between methods doesn't show that they're right.", "quantities": [{"quantity": "log₁₀ of the precursor's uptake on the first surface over that on the second, at 250 °C", "methods_and_checks": ["Plane-wave PAW DFT, on periodic slabs. Learned potentials quenched any glass and proposed the poses and paths, and r²SCAN+rVV10 refined the lowest, so it gives the structures, bond lengths and charges. The other functionals' energies are single points on those structures, with hybrids only where the slab has a gap. A lower pose or path may exist, and only a few sorts of first reaction were searched. Rates are by transition-state theory, with the precursor at 10 Pa, and some vibrations only estimated. They can't exceed the collisions, so methods that reach that limit agree whatever their barriers. The precursor's uptake is how often an empty site gains it for at least a second. Where the bound molecule stays that long, every collision is assumed to count, less any that a calculated saddle before that state turns back. Otherwise it's the collisions times the chance of its likeliest reaction that leaves its central atom there. It has a range where a product can fall back or carry that atom off, or where the whole molecule, if it ignored its neighbours, would fill most sites but leaves within a second, as the further step that uses that state up takes a second or no time. Where r²SCAN+rVV10 has a by-product leave within that second, its calculated exit is the further step, and gives no range. A method that gives a member such a range has no value for it, so the tallies leave it out, and can overstate the agreement. An H that splits off on a metal is assumed not to return. rev-vdW-DF2 and optB88-vdW are close kin, so their agreement shows little. A star marks what is bound to the surface, and ·H a molecule or ligand that has taken up a hydrogen. This method's transition states missed our check against measurements: r²SCAN+rVV10 put 18 of 19, mostly of small molecules on silicon and metals, lower against the gas than experiments do, and was off by 0.38 eV on average (76% of their mean size, or 3.7 decades in a rate at 250 °C), and rev-vdW-DF2 by 0.30 eV (59%). A second check judged r²SCAN+rVV10's mean errors by pass marks that we fixed beforehand. Its measurements are mostly of small molecules, and its desorptions mostly of weakly bound ones, near 200 K. The 55 free-energy barriers to desorption from metals were 22% off, mostly too high, which passes, but is no better than guessing one value for all (rev-vdW-DF2 was 30% off, mostly too low, and misses). Without Au and Ag r²SCAN+rVV10's error is 32%, which would miss. The 31 on bare oxides and graphite were 18% off, which passes (rev-vdW-DF2 was 29% off, and misses). The 20 prefactors of desorption were 1.5 decades off, mostly too high, which only just passes, but is no better than guessing one value for all. The 16 free-energy barriers to a first reaction on metals were 26% off, mostly too low, which misses (rev-vdW-DF2 was 26% off, mostly too low, and misses). The 14 free-energy barriers to a layer's decomposition on metals were 51% off, mostly too high, which misses, and is no better than guessing one value for all (rev-vdW-DF2 was 50% off, and misses). The worst was four times too high, in a perfect layer that left its fragments no free site, and 3 more layers gave no value. The 10 chances that a precursor reacts at a collision were 4.2 decades off, too high in 8, which misses, and is no better than guessing one value for all (rev-vdW-DF2 was 4.0 decades off, too high in 8, and misses). About half of those references are our estimates from the dose that saturates a face, whereas the calculation is for its best site. The 12 chances that H₂ or CH₄ reacts at a collision with a metal were 1.6 decades off, too high in 12, which passes (rev-vdW-DF2 was 1.0 decades off, too high in 10, and passes). The 43 full layers' densities were 27% off, which misses. On metals the outcome was right for 42 of 43 molecules that react on heating, and 18 of 27 that leave whole, which misses. Another 5 of its slowest cases hadn't ended. No rate was checked for a precursor of Mo, Ru or Hf, on a native oxide, or for any precursor on a layer. Such calculations failed our test of whether they predict a measured selectivity. A kinetic rule, which we fixed beforehand, turned their energies into a call of growth on one surface, on the other, or with no selectivity. It was right for 22 of 50 published cases (44%), where always saying “no selectivity” is right for 25. Of the 25 selective cases it got 6 and had 3 backwards, and it called 9 of the other 25 selective. Where all the functionals agreed it was right for 19 of 38. On 24 further cases it got 11, as does that same guess. This tests the slabs, the energies and that rule together, and says nothing of any one energy's accuracy. The simpler comparisons of rates that are given here weren't tested themselves, and neither they nor the methods' agreement should be read as a forecast of whether or where a film grows. Each surface is one small, ideal patch, which is taken to stay as it is. A rate is that of the most reactive site that was found, however scarce, so a face with few such sites can seem as reactive as one with many. Steps, grain boundaries, dirt, later reactions, the precursor's decomposition in the gas and the growth of nuclei are left out, so a ratio of first steps' rates isn't a film's selectivity."], "members": [{"member": "Hf(NEtMe)₄ [tetrakis(ethylmethylamido)hafnium]", "note": "By r²SCAN+rVV10, on O-covered W the precursor binds by 2.7 eV and stays, and is assumed to be taken up at every collision, which is an upper limit, as any barrier on its way in is left out. On SiO₂ the precursor is taken up by reacting (O–H* + Hf(NEtMe)₄ → O–Hf(NEtMe)₃* + HNEtMe, with further changes of bonds), at about 10^4 s⁻¹. On SiO₂ DFT didn't search for a barrier on the way to that path's start, so the rate may be too high. Its calculated uptake is within tenfold on the two by all 3 methods. It's over 1 s⁻¹ on both by all 3 methods. Its binding on O-covered W has these doubts. The bound molecule comes within 2.6 Å of its periodic image, so its energy includes that contact. Its reaction on SiO₂ has these doubts. Bonds other than its own changed too, and the energies include that.", "r²SCAN+rVV10": 0.0, "rev-vdW-DF2": 0.0, "optB88-vdW": 0.0}, {"member": "HfCl₄ [hafnium tetrachloride]", "note": "By r²SCAN+rVV10, on O-covered W the precursor binds by 2.2 eV and stays, and is assumed to be taken up at every collision, which is an upper limit, as any barrier on its way in is left out. On SiO₂ the precursor is taken up by reacting (O–H* + HfCl₄ → O–HfCl₃* + HCl), at about 10^4 s⁻¹. Its calculated uptake is within tenfold on the two by all 3 methods. It's over 1 s⁻¹ on both by all 3 methods.", "r²SCAN+rVV10": 0.0, "rev-vdW-DF2": 0.1, "optB88-vdW": -0.4}, {"member": "HfCp(NMe₂)₃ [(cyclopentadienyl)tris(dimethylamido)hafnium]", "note": "By r²SCAN+rVV10, on O-covered W the precursor is taken up by reacting (HfCp(NMe₂)₃ → Hf(C₅H₅)(NMe₂)₂* + NMe₂*), at about 10^3 s⁻¹, or at about 10^4 s⁻¹ if that product, which can fall back, is used up at once. On O-covered W DFT didn't search for a barrier on the way to that path's start, so the rate may be too high. On SiO₂ the precursor is taken up by reacting (O–H* + HfCp(NMe₂)₃ → O–Hf(C₅H₅)(NMe₂)₂* + HNMe₂), at about 10^4 s⁻¹. Its calculated uptake is left undecided between the two by all 3 methods. It's over 1 s⁻¹ on both by r²SCAN+rVV10. Its binding on O-covered W has these doubts. The bound molecule comes within 2.5 Å of its periodic image, so its energy includes that contact. Its reaction on O-covered W has these doubts. On its path the molecule comes near its periodic image, so the values include that contact. Its binding on SiO₂ has these doubts. One of its paths starts from a minimum at about -1.8 eV in r²SCAN+rVV10, which lies below the bound molecule but wasn't counted as whole. A molecule that settles there is held more firmly, and may face higher barriers, than is given."}, {"member": "Mo(CO)₆ [hexacarbonylmolybdenum]", "note": "By r²SCAN+rVV10, on O-covered W the precursor is taken up by reacting (Mo(CO)₆ → Mo(CO)₅* + CO*), at about 10^4 s⁻¹. On SiO₂ the precursor is taken up by reacting (Mo(CO)₆ → Mo(CO)₅* + CO), at about 10^-5 s⁻¹. Its calculated uptake is at least tenfold faster on O-covered W by all 3 methods. Its binding on O-covered W has these doubts. The bound molecule has a bond far longer than in the gas (C–O, by 23%), so it's only loosely called whole. Its reaction on O-covered W has these doubts. Its reaction energy is that of a lower form of the product, to which no way was calculated.", "r²SCAN+rVV10": 8.8}, {"member": "MoCl₅ [molybdenum pentachloride]", "note": "By r²SCAN+rVV10, on O-covered W the precursor binds by 2.4 eV and stays, and is assumed to be taken up at every collision, which is an upper limit, as any barrier on its way in is left out. On SiO₂ the precursor is taken up by reacting (O–H* + MoCl₅ → O–MoCl₄* + HCl), at about 10^3 s⁻¹. Its calculated uptake is at least tenfold faster on O-covered W by r²SCAN+rVV10 and rev-vdW-DF2, but within tenfold on the two by optB88-vdW. It's over 1 s⁻¹ on both by all 3 methods. Its reaction on SiO₂ has these doubts. Another proposed path, which might be lower, came to nothing in DFT.", "r²SCAN+rVV10": 1.0, "rev-vdW-DF2": 2.0, "optB88-vdW": 0.0}, {"member": "MoOCl₄ [tetrachlorooxomolybdenum]", "note": "By r²SCAN+rVV10, on O-covered W the precursor binds by 3.3 eV and stays, and is assumed to be taken up at every collision, which is an upper limit, as any barrier on its way in is left out. On O-covered W its bound state already has a bond far longer than in the gas, and so is partly reacted. On SiO₂ the precursor is taken up by reacting (O–H* + MoOCl₄ → O–MoOCl₃* + HCl), at about 10^1 s⁻¹. On SiO₂ that reaction may have an easier way than the one that is given, so the rate may be too low. Its calculated uptake is at least tenfold faster on O-covered W by all 3 methods. It's over 1 s⁻¹ on both by all 3 methods. Its binding on O-covered W has these doubts. The bound molecule has a bond far longer than in the gas (Mo–Cl, by 22%), so it's only loosely called whole. Its reaction on SiO₂ has these doubts. Its top is that of an earlier step, on the one way that DFT traced back from its path's start, and another way might be lower.", "r²SCAN+rVV10": 2.7, "rev-vdW-DF2": 3.6, "optB88-vdW": 2.4}, {"member": "Ru(tmm)(CO)₃ [tricarbonyl(trimethylenemethane)ruthenium]", "note": "By r²SCAN+rVV10, on O-covered W the precursor is taken up by reacting (Ru(tmm)(CO)₃ → Ru(CO)₃* + tmm*), at about 10^-1 s⁻¹, or at about 10^4 s⁻¹ if the product of another path (Ru(tmm)(CO)₃ → Ru(tmm)(CO)₂* + CO*), which can fall back, is used up at once. On O-covered W part of that reaction's way has no calculated top, so the rate may be too high. On O-covered W that reaction may have an easier way than the one that is given, so the rate may be too low. On SiO₂ the precursor is taken up by reacting (O–H* + Ru(tmm)(CO)₃ → O–Ru(CO)₃(tmm·H)*), at about 10^-4 s⁻¹. Its calculated uptake is at least tenfold faster on O-covered W by r²SCAN+rVV10, but left undecided between the two by rev-vdW-DF2 and optB88-vdW. Its binding on O-covered W has these doubts. The bound molecule has a bond far longer than in the gas (C–O, by 21%), so it's only loosely called whole. The lowest pose, at -1.60 eV in r²SCAN+rVV10, has one of the molecule's own bonds open. It isn't taken as the bound molecule, as a reaction's path opens such a bond on its way. That can be easy, and a molecule that settles in that pose is held more firmly, and may face higher barriers, than is given. Its reaction on O-covered W has these doubts. One of its bonds parts where no saddle was located, so its saddle is that of another stage. Its saddle is very loose, or another motion's. Its reaction energy is that of a lower form of the product, to which no way was calculated. Its reaction on SiO₂ has these doubts. Its reaction energy is that of a lower form of the product, to which no way was calculated."}, {"member": "RuCp₂ [bis(cyclopentadienyl)ruthenium]", "note": "By r²SCAN+rVV10, on O-covered W the precursor is taken up by reacting (RuCp₂ → C₁₀H₉Ru* + H*, by C–H scission, on the face's metal atoms), at about 10^2 s⁻¹. On O-covered W that holds only if the H that it loses doesn't return. On SiO₂ the precursor is taken up by reacting (O–H* + RuCp₂ → O–Ru(C₅H₅)* + CpH), at under 10^-10 s⁻¹. Its calculated uptake is at least tenfold faster on O-covered W by all 3 methods.", "r²SCAN+rVV10": 12.4, "rev-vdW-DF2": 10.4, "optB88-vdW": 8.0}, {"member": "RuO₄ [ruthenium tetroxide]", "note": "By r²SCAN+rVV10, on O-covered W the precursor binds by 7.4 eV and stays, and is assumed to be taken up at every collision, which is an upper limit, as any barrier on its way in is left out. On O-covered W its bound state already has a bond far longer than in the gas, and so is partly reacted. On O-covered W the face has to rearrange to reach its bound state. On SiO₂ the precursor is taken up by reacting (O–H* + RuO₄ → O–RuO₃(OH)*), at under 10^-10 s⁻¹, or at about 10^-6 s⁻¹ if that product, which can fall back, is used up at once. Its calculated uptake is at least tenfold faster on O-covered W by all 3 methods. Its binding on O-covered W has these doubts. The face has rearranged under the bound molecule, in that 2 of its W–O bonds parted. The binding includes that, and no barrier to it was searched for. The bound molecule has a bond far longer than in the gas (Ru–O, by 25%), so it's only loosely called whole."}], "agreement": {"margin": 1.0, "all methods": {"on_each_member's_sign": {"agree": 2, "disagree": 0, "too_close_to_tell": 3}, "on_each_pair's_order": {"agree": 7, "disagree": 0, "too_close_to_tell": 3}}, "rev-vdW-DF2 against r²SCAN+rVV10": {"on_each_member's_sign": {"agree": 2, "disagree": 0, "too_close_to_tell": 3}, "on_each_pair's_order": {"agree": 7, "disagree": 0, "too_close_to_tell": 3}, "mean_difference": 0.0, "mean_absolute_difference_as_percent_of_the_mean_size": 24.8, "mean_absolute_difference_in_changes_between_members_as_percent_of_their_mean_size": 25.1}, "optB88-vdW against r²SCAN+rVV10": {"on_each_member's_sign": {"agree": 2, "disagree": 0, "too_close_to_tell": 3}, "on_each_pair's_order": {"agree": 7, "disagree": 0, "too_close_to_tell": 3}, "mean_difference": -1.22, "mean_absolute_difference_as_percent_of_the_mean_size": 37.9, "mean_absolute_difference_in_changes_between_members_as_percent_of_their_mean_size": 34.5}}}, {"quantity": "the precursor's binding energy on the first clean surface less that on the second, in eV, which is negative where the first binds it more strongly", "methods_and_checks": ["Plane-wave PAW DFT, on periodic slabs. Learned potentials quenched any glass and proposed the poses and paths, and r²SCAN+rVV10 refined the lowest, so it gives the structures, bond lengths and charges. The other functionals' energies are single points on those structures, with hybrids only where the slab has a gap. A lower pose or path may exist, and only a few sorts of first reaction were searched. This method's transition states missed our check against measurements: r²SCAN+rVV10 put 18 of 19, mostly of small molecules on silicon and metals, lower against the gas than experiments do, and was off by 0.38 eV on average (76% of their mean size, or 3.7 decades in a rate at 250 °C), and rev-vdW-DF2 by 0.30 eV (59%). A second check judged r²SCAN+rVV10's mean errors by pass marks that we fixed beforehand. Its measurements are mostly of small molecules, and its desorptions mostly of weakly bound ones, near 200 K. The 55 free-energy barriers to desorption from metals were 22% off, mostly too high, which passes, but is no better than guessing one value for all (rev-vdW-DF2 was 30% off, mostly too low, and misses). Without Au and Ag r²SCAN+rVV10's error is 32%, which would miss. The 31 on bare oxides and graphite were 18% off, which passes (rev-vdW-DF2 was 29% off, and misses). The 20 prefactors of desorption were 1.5 decades off, mostly too high, which only just passes, but is no better than guessing one value for all. The 16 free-energy barriers to a first reaction on metals were 26% off, mostly too low, which misses (rev-vdW-DF2 was 26% off, mostly too low, and misses). The 14 free-energy barriers to a layer's decomposition on metals were 51% off, mostly too high, which misses, and is no better than guessing one value for all (rev-vdW-DF2 was 50% off, and misses). The worst was four times too high, in a perfect layer that left its fragments no free site, and 3 more layers gave no value. The 10 chances that a precursor reacts at a collision were 4.2 decades off, too high in 8, which misses, and is no better than guessing one value for all (rev-vdW-DF2 was 4.0 decades off, too high in 8, and misses). About half of those references are our estimates from the dose that saturates a face, whereas the calculation is for its best site. The 12 chances that H₂ or CH₄ reacts at a collision with a metal were 1.6 decades off, too high in 12, which passes (rev-vdW-DF2 was 1.0 decades off, too high in 10, and passes). The 43 full layers' densities were 27% off, which misses. On metals the outcome was right for 42 of 43 molecules that react on heating, and 18 of 27 that leave whole, which misses. Another 5 of its slowest cases hadn't ended. No rate was checked for a precursor of Mo, Ru or Hf, on a native oxide, or for any precursor on a layer. These are calculated steps on ideal slabs, and no forecast of whether or where a film grows, even where the methods agree. A rule that we built on such steps called 22 of 50 published cases of selective deposition rightly (44%), where always saying “no selectivity” gets 25."], "members": [{"member": "Hf(NEtMe)₄ [tetrakis(ethylmethylamido)hafnium]", "note": "Its binding on O-covered W has these doubts. The bound molecule comes within 2.6 Å of its periodic image, so its energy includes that contact.", "r²SCAN+rVV10": -1.02, "rev-vdW-DF2": -0.65, "optB88-vdW": -0.53}, {"member": "HfCl₄ [hafnium tetrachloride]", "r²SCAN+rVV10": -0.85, "rev-vdW-DF2": -0.73, "optB88-vdW": -0.54}, {"member": "HfCp(NMe₂)₃ [(cyclopentadienyl)tris(dimethylamido)hafnium]", "note": "Its binding on O-covered W has these doubts. The bound molecule comes within 2.5 Å of its periodic image, so its energy includes that contact. Its binding on SiO₂ has these doubts. One of its paths starts from a minimum at about -1.8 eV in r²SCAN+rVV10, which lies below the bound molecule but wasn't counted as whole. A molecule that settles there is held more firmly, and may face higher barriers, than is given.", "r²SCAN+rVV10": -0.75, "rev-vdW-DF2": -0.36, "optB88-vdW": -0.25}, {"member": "Mo(CO)₆ [hexacarbonylmolybdenum]", "note": "Its binding on O-covered W has these doubts. The bound molecule has a bond far longer than in the gas (C–O, by 23%), so it's only loosely called whole.", "r²SCAN+rVV10": -0.35, "rev-vdW-DF2": -0.09, "optB88-vdW": 0.2}, {"member": "MoCl₅ [molybdenum pentachloride]", "r²SCAN+rVV10": -1.36, "rev-vdW-DF2": -0.96, "optB88-vdW": -0.8}, {"member": "MoOCl₄ [tetrachlorooxomolybdenum]", "note": "Its binding on O-covered W has these doubts. The bound molecule has a bond far longer than in the gas (Mo–Cl, by 22%), so it's only loosely called whole.", "r²SCAN+rVV10": -2.38, "rev-vdW-DF2": -1.69, "optB88-vdW": -1.66}, {"member": "Ru(tmm)(CO)₃ [tricarbonyl(trimethylenemethane)ruthenium]", "note": "Its binding on O-covered W has these doubts. The bound molecule has a bond far longer than in the gas (C–O, by 21%), so it's only loosely called whole. The lowest pose, at -1.60 eV in r²SCAN+rVV10, has one of the molecule's own bonds open. It isn't taken as the bound molecule, as a reaction's path opens such a bond on its way. That can be easy, and a molecule that settles in that pose is held more firmly, and may face higher barriers, than is given.", "r²SCAN+rVV10": -0.3, "rev-vdW-DF2": -0.04, "optB88-vdW": 0.31}, {"member": "RuCp₂ [bis(cyclopentadienyl)ruthenium]", "r²SCAN+rVV10": 0.25, "rev-vdW-DF2": 0.31, "optB88-vdW": 0.4}, {"member": "RuO₄ [ruthenium tetroxide]", "note": "Its binding on O-covered W has these doubts. The face has rearranged under the bound molecule, in that 2 of its W–O bonds parted. The binding includes that, and no barrier to it was searched for. The bound molecule has a bond far longer than in the gas (Ru–O, by 25%), so it's only loosely called whole.", "r²SCAN+rVV10": -6.77, "rev-vdW-DF2": -5.99, "optB88-vdW": -5.84}], "agreement": {"margin": 0.05, "all methods": {"on_each_member's_sign": {"agree": 7, "disagree": 2}, "on_each_pair's_order": {"agree": 34, "disagree": 1, "too_close_to_tell": 1}}, "rev-vdW-DF2 against r²SCAN+rVV10": {"on_each_member's_sign": {"agree": 8, "disagree": 0, "too_close_to_tell": 1}, "on_each_pair's_order": {"agree": 34, "disagree": 1, "too_close_to_tell": 1}, "mean_difference": 0.37, "mean_absolute_difference_as_percent_of_the_mean_size": 23.7, "mean_absolute_difference_in_changes_between_members_as_percent_of_their_mean_size": 13.7}, "optB88-vdW against r²SCAN+rVV10": {"on_each_member's_sign": {"agree": 7, "disagree": 2}, "on_each_pair's_order": {"agree": 34, "disagree": 0, "too_close_to_tell": 2}, "mean_difference": 0.536, "mean_absolute_difference_as_percent_of_the_mean_size": 34.4, "mean_absolute_difference_in_changes_between_members_as_percent_of_their_mean_size": 12.7}}}]}